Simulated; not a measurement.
{"molecule": "IrMeF2", "what": "The cross section and rate for the ionisation of difluoro(methyl)iridium by electrons, with its polarisability, in the gas", "formula": "CH3F2Ir", "ligands": {"Me": "methyl"}, "about": "Each species is calculated as one molecule in vacuum, in its lowest form found. Molecules are chosen to fill series, and some have never been made.", "series": ["The ions of MMeF2, in the gas", "The ions of IrF2X, in the gas", "The ions of IrMe₃₋ₙFₙ, in the gas", "The ions of IrMeFₙ, in the gas"], "method": {"structure": "The lowest form found of the neutral, a triplet, from starts that the learned potential OrbMol-v2 proposed. It was relaxed in ωB97X-D3(BJ), in PySCF.", "cross_section": "The binary-encounter-Bethe (BEB) model of Kim and Rudd (Phys. Rev. A 50, 3954), a formula with no fitted constant, on the binding and kinetic energies of Hartree–Fock orbitals from PySCF 2.15.1. Those are in def2-TZVP. The level with the largest share (94%) of the orbital that ωB97X-D3(BJ)'s ion lacks is moved to ωB97M-V's vertical ionisation energy, as is any that lies above that, and the others keep Hartree–Fock's energies, which are often too deep. The rates depend strongly on those levels, so they're rougher than the peak. It's the total over all the ions that a collision gives, but leaves out excitation followed by autoionisation. Orbitals of like energies are listed together. Atoms beyond Ne have that basis uncontracted, and SBKJC core potentials, after Huo and Kim (Chem. Phys. Lett. 319, 576). Ionisation from those cores is left out.", "on_G₀W₀'s_levels": "The same sum, on ωB97X-D3(BJ)'s orbitals in that basis, with their binding energies from PySCF's G₀W₀ (density-fitted, by analytic continuation), and with no level moved. Each estimates a band of the photoelectron spectrum, without spin–orbit coupling, though beyond about 20 eV a real band often breaks up into satellites. Levels that DFT puts deeper than 40 eV only keep DFT's energies, and are marked so. A level's make-up is Löwdin's, in the free atoms' orbitals. Each spin has levels of its own, which only roughly stand for the ion's multiplets.", "dipole_and_polarisability": "ωB97M-V without its VV10 term, in PySCF, with all electrons in x2c-TZVPPall and diffuse functions. The polarisability is the electronic part alone, from the dipole in small static fields."}, "checks_against_measurements": ["On 1 measured peak cross section of a transition metal's compound, BEB on Hartree–Fock's levels is off by 0.30 Å² (2.0%), but that is too few to judge. BEB on G₀W₀'s levels is off by 9.7%.", "The rates, and the cross sections away from the peak, aren't checked.", "On 23 measured first photoelectron bands of transition metals' compounds (mostly closed shells), G₀W₀ is off by a mean of 0.25 eV (2.6%) and at most 0.7 eV, which passes the limit of 5% that was set beforehand. Their deeper levels aren't checked.", "On 16 measured polarisabilities (of hydrides, halides, three metallocenes and OsO4), ωB97M-V is off by a mean of 0.31 Å³ (3.6%), which passes the limit of 6% that was set beforehand, as do its trends. It had no case like this one, so this counts as unchecked."], "vertical_ionisation_energy_eV": {"ωB97M-V": 9.92, "PBE0-D3(BJ)": 9.8, "r²SCAN-D4": 9.7, "B2GP-PLYP-D3(BJ)": 9.93, "CCSD(T)": 9.96}, "Hartree–Fock_orbitals_[binding_eV,kinetic_eV,electrons]": [[10.9, 50.6, 1, "moved to the ionisation energy"], [11.7, 43.4, 1], [11.8, 60.0, 1], [13.2, 76.8, 2], [13.4, 63.6, 1], [13.8, 40.1, 1], [14.6, 51.2, 1], [15.8, 46.2, 2], [16.3, 77.4, 2], [16.7, 33.1, 2], [16.9, 78.8, 3], [17.4, 82.9, 2], [17.5, 60.1, 1], [19.0, 70.3, 1], [19.6, 63.5, 1], [19.6, 76.8, 2], [26.3, 34.8, 2], [41.5, 106.2, 3], [42.3, 103.9, 1], [66.7, 60.7, 3], [70.6, 60.0, 2], [72.0, 60.3, 1], [114.9, 46.2, 1], [118.1, 45.6, 1], [306.6, 435.9, 2], [714.6, 1013.4, 4]], "BEB_cross_section_Å²": {"10 eV": 0.0036, "12 eV": 0.123, "15 eV": 0.623, "20 eV": 2.2, "30 eV": 5.24, "50 eV": 8.14, "70 eV": 9.13, "100 eV": 9.41, "200 eV": 8.16, "500 eV": 5.17, "1000 eV": 3.23}, "its_peak": {"eV": 95, "Å²": 9.41}, "BEB_rate_coefficient_for_Maxwellian_electrons_m³_per_s": {"kT = 2 eV": {"value": 1e-16, "with_the_methods'_highest_and_lowest_ionisation_energies": [1e-16, 1.1e-16]}, "kT = 3 eV": {"value": 1e-15, "with_the_methods'_highest_and_lowest_ionisation_energies": [1e-15, 1e-15]}, "kT = 5 eV": {"value": 8.1e-15, "with_the_methods'_highest_and_lowest_ionisation_energies": [8e-15, 8.2e-15]}, "kT = 10 eV": {"value": 5.1e-14, "with_the_methods'_highest_and_lowest_ionisation_energies": [5.1e-14, 5.1e-14]}}, "on_G₀W₀'s_levels": {"G₀W₀_levels_[binding_eV,kinetic_eV,electrons,make-up]": [[9.5, 47.4, 1, "69% Ir 5d, 24% Ir 6s"], [9.8, 58.3, 1, "90% Ir 5d"], [10.3, 47.5, 1, "65% Ir 5d, 24% Ir 6s"], [10.5, 82.0, 1, "66% Ir 5d, 33% F 2p"], [10.8, 58.5, 1, "88% Ir 5d"], [10.8, 79.8, 1, "61% Ir 5d, 32% F 2p"], [12.9, 41.1, 1, "49% C 2p, 36% Ir 5d"], [13.3, 43.9, 1, "45% Ir 5d, 42% C 2p"], [14.3, 58.3, 1, "50% F 2p, 27% C 2p"], [14.4, 80.9, 2, "96% F 2p"], [14.7, 57.3, 1, "47% F 2p, 29% C 2p"], [15.1, 71.0, 1, "75% F 2p"], [15.2, 80.1, 4, "87% F 2p"], [15.4, 33.0, 2, "50% C 2p, 29% H 1s"], [15.9, 50.7, 1, "42% F 2p, 26% C 2p"], [16.2, 71.0, 1, "66% F 2p, 33% Ir 5d"], [16.8, 58.2, 1, "44% F 2p, 37% Ir 5d"], [17.3, 78.6, 1, "74% F 2p"], [17.7, 78.3, 1, "72% F 2p, 20% Ir 5d"], [23.2, 35.7, 2, "54% C 2s, 38% H 1s"], [35.8, 107.7, 3, "94% F 2s"], [36.6, 104.8, 1, "87% F 2s"], [60.3, 60.9, 2, "100% Ir 5p", "DFT's"], [61.5, 60.7, 3, "99% Ir 5p", "DFT's"], [63.4, 60.5, 1, "98% Ir 5p", "DFT's"], [104.7, 46.9, 2, "98% Ir 5s", "DFT's"], [280.6, 435.5, 2, "99% C 1s", "DFT's"], [673.7, 1012.9, 4, "100% F 1s", "DFT's"]], "BEB_cross_section_Å²": {"10 eV": 0.0333, "12 eV": 0.455, "15 eV": 1.35, "20 eV": 3.71, "30 eV": 7.24, "50 eV": 10.4, "70 eV": 11.3, "100 eV": 11.5, "200 eV": 9.73, "500 eV": 6.06, "1000 eV": 3.76}, "its_peak": {"eV": 88, "Å²": 11.5}, "BEB_rate_coefficient_for_Maxwellian_electrons_m³_per_s": {"kT = 2 eV": 2.4e-16, "kT = 3 eV": 2e-15, "kT = 5 eV": 1.3e-14, "kT = 10 eV": 7.3e-14}, "agreement": "Its first level, at 9.53 eV, is 4% below ωB97M-V's vertical ionisation energy without its spin–orbit shift. Its peak is 22% above that on Hartree–Fock's levels, and its rate at kT = 3 eV is 98% above theirs."}, "in_ωB97M-V": {"dipole_moment_D": 0.84, "mean_polarisability_Å³": 7.69}, "atoms_in_ωB97X-D3(BJ)_Å": "Ir 0.000 0.000 0.000; C -1.382 0.560 1.352; H -1.576 -0.307 1.983; H -2.284 0.857 0.815; H -0.975 1.384 1.939; F 0.027 1.642 -0.848; F 0.206 -1.731 0.617", "run_times": ["ωB97X-D3(BJ) relaxations of a neutral species, with its vibrations, and its single points in four functionals and with spin–orbit coupling, and its ions at that structure, its Hartree–Fock orbitals and its dipole in small fields, in PySCF (7 atoms): 1,314 s on 4 vCPUs (AMD EPYC).", "ωB97X-D3(BJ) single points of a neutral and its cation, with the neutral's Hartree–Fock orbitals and G0W0 levels, in PySCF (7 atoms): 55 s on 4 vCPUs (AMD EPYC)."]}